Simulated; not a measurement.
{"formula": "CoTiF6", "space_group": "R-3", "property": "band gap and magnetic moments under pressure", "method": {"name": "r²SCAN+U (U = 2.3 eV on Co and 1.4 eV on Ti), from cells of slightly less and more volume with the shape and atoms relaxed, at 0 K", "program": "dft", "known_error": "In our tests of r²SCAN on nine mostly stiff crystals without moments, the gap's dE/d ln V was on average 1.0 eV from the measured one and its dE/dP 7 meV per GPa, though a soft crystal's error per GPa can be many times that, and those tests say nothing of a magnet's slopes."}, "notes": ["The remaining notes are on the crystal's structure and ground state.", "In our tests on five chlorides and bromides, the gap in r²SCAN with a U was up to 1.5 eV too narrow. We have tested no fluoride, whose gap may be several eV too narrow.", "r²SCAN+U can choose the wrong magnetic order, or give one to a crystal that really has none."], "caution": "Some of these results are doubtful; see the notes after them.", "values": {"gap_slope_with_pressure_meV_per_GPa": null, "gap_slope_with_log_volume_eV": null, "least_direct_gap_slope_with_log_volume_eV": 0.54, "log_moment_slope_with_log_volume": 0.0, "hydrostatic_bulk_modulus_GPa": 15.6}, "structure": {"cell": {"a": 5.193, "c": 13.442}, "sites": [["Co", "3a", 0, 0, 0], ["Ti", "3b", 0, 0, 0.5], ["F", "18f", 0.0161, 0.4011, 0.2472]], "relaxed_in": "r²SCAN+U (U = 2.3 eV on Co and 1.4 eV on Ti)", "starting_structure": "a calculated one, made by putting other elements into a structure from the Materials Project or the Crystallography Open Database and relaxing it with the learned potential PET-OMat"}, "ground_state": {"method": "r²SCAN+U", "program": "dft", "energy_above_hull_meV_per_atom": 0, "band_gap_eV": 3.04, "magnetic_order": "antiferromagnetic"}, "notes_on_the_results": {"notes": ["With 2% less and more volume (steps of 0.02 in ln V), and the shape and atoms relaxed, in the same magnetic order, the pressure changes by +0.34 and −0.28 GPa, which is a bulk modulus of 15.6 GPa. Each 1% of volume changes a by 0.54% and c by −0.07%.", "The r²SCAN+U gap changes by −13 meV when squeezed and by −4 meV when stretched. Those make no single slope, as the bottom of the conduction bands moves to another k-point when squeezed. The squeezed side alone gives a dE/d ln V of 0.64 eV and the stretched side −0.20, and neither counts as a result.", "The least direct gap changes by −12 meV when squeezed and by +10 meV when stretched, so its dE/d ln V is 0.54 eV and its dE/dP is −34.5 meV per GPa.", "The integral of the spin density's size, which is 0.38 μB per atom, changes by +0.01% when squeezed and by −0.01% when stretched, so d ln m/d ln V is 0.00.", "A slope of under 1 eV in the volume is within the method's error, so even its sign is unsure."]}, "run_times": {"this_property": ["r²SCAN+U relaxation in a fixed cell, 9 runs (16 atoms, 196 k-points, spin-polarised): from 35 s (2 steps) to 88 s (4 steps) on 16 vCPUs (AMD EPYC), summing to 10 min.", "r²SCAN+U single point with band energies, 3 runs (16 atoms, 196 k-points, spin-polarised): from 29 s (bands at 89 k-points) to 37 s (bands at 90 k-points) on 16 vCPUs (AMD EPYC), summing to 99 s.", "Together these used 3.1 vCPU-hours."]}}